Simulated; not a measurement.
{"formula": "Sr2ZnBiSb", "space_group": "P2_1/m", "property": "relaxed structure and formation energy", "method": {"name": "r²SCAN+rVV10", "program": "dft"}, "notes": ["A learned potential took the relaxation's first steps, and DFT finished it. No distortion of lower symmetry was looked for, except any that an order of spins or orbitals brings, so the crystal may be unstable against one.", "The values with spin–orbit coupling rest on a further run, with no atom moved. All the others leave it out.", "The hull is built from a list of measured and predicted phases of these elements, in the same method. Most of those were relaxed by a learned potential and then loosely by DFT, which in a few left the potential's cell as it was.", "Without spin–orbit coupling, which lowers free atoms of Tl, Pb, Bi and Po, the cohesive energy is too high.", "A label such as Sr1 counts that element's sites, in the structure's order.", "Our list of phases has no other structure of this formula, so none was compared."], "caution": "Some of these results are doubtful; see the notes after them.", "values": {"formation_energy_eV_per_atom": -0.915, "energy_above_hull_meV_per_atom": 24, "cohesive_energy_eV_per_atom": 3.1, "band_gap_eV": 0.0, "states_at_fermi_level_per_eV_per_atom": 0.04, "unenhanced_sommerfeld_coefficient_mJ_per_K2_per_mol_of_atoms": 0.09, "density_g_per_cm3": 5.83, "volume_Å3_per_atom": 32.53, "magnetic_order": "none", "formation_energy_with_spin_orbit_eV_per_atom": -0.906, "band_gap_with_spin_orbit_eV": 0.0, "states_at_fermi_level_with_spin_orbit_per_eV_per_atom": 0.07, "dimensions_of_bonding": 3, "is_polar": false, "nearest_neighbours_Å": {"Zn–Sb": 2.69, "Zn–Bi": 2.87, "Sr–Zn": 3.18}, "neighbours": {"Sr1": "3 Zn (2 at 3.18 and 1 at 3.51 Å), 2 Sb at 3.28 Å and 4 Bi (1 at 3.35, 2 at 3.55 and 1 at 3.64 Å)", "Sr2": "1 Zn at 3.22 Å, 4 Sb (2 at 3.29, 1 at 3.46 and 1 at 3.54 Å) and 2 Bi at 3.69 Å", "Zn": "1 Sb at 2.69 Å, 3 Bi at 2.87 Å and 4 Sr (2 at 3.18, 1 at 3.22 and 1 at 3.51 Å)", "Bi": "3 Zn at 2.87 Å and 6 Sr at 3.35 to 3.69 Å", "Sb": "1 Zn at 2.69 Å and 6 Sr at 3.28 to 3.54 Å"}, "shortest_distances_of_other_pairs_Å": {"Zn–Zn": 3.62}, "lowest_mixture_of_other_formulas": [{"formula": "Sr2ZnBi2", "space_group": "Ibam", "share_of_atoms": 0.5, "formation_energy_eV_per_atom": -0.861, "structure_is_by_analogy": true}, {"formula": "Sr2ZnSb2", "space_group": "Ibam", "share_of_atoms": 0.5, "formation_energy_eV_per_atom": -1.017, "structure_is_by_analogy": true}], "energy_above_that_mixture_meV_per_atom": 24}, "structure": {"cell": {"a": 6.971, "b": 4.819, "c": 9.698, "beta": 92.96}, "sites": [["Sr", "2e", 0.1832, 0.25, 0.3571], ["Sr", "2e", 0.2537, 0.25, 0.9024], ["Zn", "2e", 0.5186, 0.25, 0.6394], ["Bi", "2e", 0.7059, 0.25, 0.3826], ["Sb", "2e", 0.7567, 0.25, 0.8666]], "relaxed_in": "r²SCAN+rVV10", "before_relaxation": {"source": "a calculated one from the Alexandria database", "space_group": "P2_1/m", "cell": {"a": 7.047, "b": 4.893, "c": 9.814, "beta": 93}, "sites": [["Sr", "2e", 0.1852, 0.25, 0.3547], ["Sr", "2e", 0.2545, 0.25, 0.9038], ["Zn", "2e", 0.5174, 0.25, 0.6396], ["Bi", "2e", 0.7081, 0.25, 0.3826], ["Sb", "2e", 0.7576, 0.25, 0.8681]]}}, "notes_on_the_results": {"notes": ["The states at the Fermi level are averaged over about 0.1 eV. Its bands overlap so little that this average may be what gives it most of them, so they and the Sommerfeld coefficient are only rough.", "The formation energy is relative to fcc Sr (ferromagnetic in r²SCAN+rVV10, unlike the real metal; the moments lower that metal by about 8 meV per Sr atom), hcp Zn, rhombohedral Bi and rhombohedral Sb.", "No moments survive from a start with parallel spins.", "It has no gap, as the valence and conduction bands overlap, by at least 0.16 eV.", "With spin–orbit coupling it has no gap, as the valence and conduction bands overlap by at least 0.31 eV. Without it there is none, as they overlap by at least 0.16 eV. The two overlaps come from different k-points, so a change in them needn't all be the coupling's.", "Its bands, in r²SCAN+rVV10, touch or overlap only slightly, and that functional can close a real gap."], "on_the_method": {"known_error": "On compounds with a large volume per atom in our tests, it missed measured formation enthalpies by 0.06 eV per atom and volumes by 1.7% on average. Its competing phases and elements may have used any of our builds. Put on one zero, their energies agreed within 0.13 meV per atom in nine of ten, but about one magnetic run in fifty ended in another state."}}, "run_times": {"relaxation_and_ground_state": ["The learned potential PET-MAD, first guess at the structure, which DFT may not use (10 atoms): 9 s on 4 vCPUs (AMD EPYC).", "r²SCAN+rVV10 single point, 2 runs (10 atoms): 17 s (100 k-points, light settings) and 18 s (32 k-points, spin-polarised) on 4 vCPUs (Intel Xeon).", "r²SCAN+rVV10 single point, 2 runs (10 atoms): 11 s (100 k-points, spin-polarised, light settings) and 22 s (280 k-points) on 16 vCPUs.", "r²SCAN+rVV10 relaxation, 2 runs (10 atoms): 10 s (120 k-points, 2 steps) and 19 s (60 k-points, 6 steps) on 16 vCPUs.", "r²SCAN+rVV10 single point with band energies, 2 runs (10 atoms, 140 k-points): 13 s (bands at 20 k-points) and 20 s (bands at 216 k-points) on 16 vCPUs.", "r²SCAN+rVV10 single point with density of states (10 atoms, 72 k-points, 576-point k-mesh for the density of states): 14 s on 16 vCPUs (AMD EPYC).", "r²SCAN+rVV10+SOC single point with density of states (10 atoms, 72 k-points, 576-point k-mesh for the density of states): 42 s on 16 vCPUs (AMD EPYC).", "r²SCAN+rVV10+SOC single point with band energies (10 atoms, 72 k-points, bands at 14 k-points): 14 s on 16 vCPUs (AMD EPYC).", "Together these used 47 vCPU-minutes."]}}